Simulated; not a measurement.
{"material": "amorphous Al₃₂Zr₂₉Hf₂₇Ti₁₂ oxide", "family": "amorphous high-κ oxides", "design": {"base": "Al", "second": "Hf", "second_percent": 27, "third": "Zr", "third_percent": 29, "fourth": "Ti", "fourth_percent": 12, "nitrogen": 0}, "nominal_atomic_percent": {"Al": 11.27, "Hf": 9.51, "O": 64.79, "Ti": 4.23, "Zr": 10.21}, "method": "One cell of this glass, which learned potentials quenched from the melt and DFT then relaxed. One cell's values scatter about the glass's. Springs kept the hot anions from pairing. So fast a quench leaves more disorder than a real glass has, and the composition may really crystallise or unmix. VASP then calculated the cells in r²SCAN+rVV10 at one k-point, without spin. A cell counts as relaxed if no force is over 0.15 eV/Å. A learned potential proposes how the ions follow a strain or a field, and directions in which it slides are pinned. That can leave one cell's modulus a fifth too high. The moduli are Voigt's averages, an upper bound. Neighbours are counted within 1.32 times the cation's usual distance to its three nearest anions, and their means are over the cations. The mean bond length averages each kind of bond's median. The formation energy is from the elements' crystals and molecules, whose runs had their own cutoff and k-meshes, with no correction. The electrons' responses are plain r²SCAN's. The spectrum is of independent electrons on a finer mesh, with the empty bands raised by HSE06's shift. Tauc's line is fitted where α is 30,000 to 200,000 per cm, and no gap is given where it ends well below the cells' lowest transitions. The index is at 633 nm, from ε∞ in a finite field, with that spectrum's dispersion.", "check_against_measurements": {"summary": "Against measurements on dense films and bulk glasses of oxides and oxynitrides, this method's mean error, and its root-mean-square error in a change, were: density 1% low and 5% (45 cases); Young's modulus 18% low and 21% (29 cases); index 1% high and 3% (34 cases); dielectric constant κ 3% low and 37% (76 cases); Tauc gap 13% low and 23% (31 cases, and 1 with no value). Over amorphous materials of all sorts, they were 1% high and 2% for 50 bond lengths, and 1% high and 13% for 53 coordination numbers. No formation energy or thermal conductivity was compared.", "properties": {"density": {"bar": "met", "least_change_taken_as_resolved": "12%"}, "Young's modulus": {"bar": "missed, with an error in a change of 21% (23% among films), against a bar of 11% and 64% for predicting no change", "least_change_taken_as_resolved": "26%"}, "refractive index": {"bar": "missed, with an error in a change of 4.1% among films, against a bar of 3.5% and 19% for predicting no change", "least_change_taken_as_resolved": "7%"}, "dielectric constant κ": {"bar": "missed, with an error in a change of 37% (45% among films), against a bar of 15% and 90% for predicting no change", "least_change_taken_as_resolved": "57%"}, "Tauc gap": {"bar": "missed, with an error in a change of 23%, against a bar of 9% and 39% for predicting no change", "least_change_taken_as_resolved": "26%"}, "mean bond length": {"bar": "missed, with an error in a change of 2.7% among films, against a bar of 2% and 22% for predicting no change", "least_change_taken_as_resolved": "4%"}, "mean coordination number": {"bar": "missed, with an error in a change of 13% (15% among films), against a bar of 10% and 69% for predicting no change", "least_change_taken_as_resolved": "17%"}}}, "atoms_in_the_cell": {"Al": 12, "Hf": 10, "O": 66, "Ti": 4, "Zr": 10}, "density_g_per_cm3": 5.961, "youngs_modulus_gpa": 156.114, "mean_coordination": 5.833, "mean_bond_length_angstrom": 2.022, "formation_energy_ev_per_atom": -3.49, "static_dielectric_constant": 16.347, "refractive_index": 2.056, "tauc_gap_ev": 3.878, "bulk_modulus_gpa": 141.783, "shear_modulus_gpa": 59.292, "electronic_dielectric_constant": 4.091, "hse06_gap_between_levels_at_gamma_ev": 3.798, "failures": [], "structure_from_the_learned_potential": {"cubic_cell_side_angstrom": 10.607, "positions_angstrom": {"Al": [[0.663, 9.002, 0.504], [1.803, 5.588, 1.774], [8.927, 7.874, 9.503], [0.313, 8.93, 7.71], [7.046, 8.672, 3.565], [4.512, 8.34, 4.595], [3.657, 9.064, 10.104], [10.376, 4.175, 5.727], [0.541, 6.725, 5.76], [3.465, 8.181, 2.035], [9.422, 5.527, 1.012], [3.494, 0.442, 3.846]], "Hf": [[4.416, 4.516, 0.002], [4.706, 1.58, 9.524], [8.7, 10.279, 1.657], [0.079, 10.073, 4.348], [5.203, 2.681, 4.565], [3.181, 5.322, 4.325], [7.838, 7.1, 6.571], [6.762, 9.817, 8.793], [3.972, 7.592, 7.462], [6.434, 7.095, 0.44]], "O": [[1.379, 5.239, 5.345], [5.899, 5.37, 1.373], [3.606, 3.678, 5.562], [7.362, 3.239, 8.702], [0.623, 4.619, 7.855], [0.186, 7.999, 9.707], [5.454, 5.852, 9.564], [5.599, 2.855, 0.328], [6.997, 5.373, 5.673], [2.919, 6.644, 2.666], [0.371, 10.485, 8.593], [4.229, 9.168, 6.18], [8.096, 5.626, 8.115], [8.51, 6.813, 0.248], [6.069, 3.257, 6.495], [8.629, 9.587, 10.166], [4.96, 4.597, 3.773], [3.183, 2.762, 10.532], [10.356, 2.262, 9.102], [8.385, 0.659, 8.086], [9.162, 3.055, 6.775], [1.72, 0.67, 3.788], [6.059, 0.354, 10.265], [4.245, 0.981, 5.388], [5.877, 9.689, 4.335], [9.624, 5.866, 5.901], [9.955, 3.408, 4.06], [4.713, 8.21, 0.767], [1.192, 7.469, 7.199], [2.768, 7.874, 9.124], [7.35, 8.644, 1.811], [0.209, 0.104, 0.425], [0.822, 2.596, 1.169], [9.269, 8.181, 7.709], [10.233, 8.757, 1.925], [4.242, 1.806, 3.042], [9.969, 0.972, 2.909], [8.507, 5.884, 2.618], [7.982, 7.409, 4.482], [2.567, 5.493, 0.178], [3.518, 9.282, 3.419], [2.094, 4.234, 2.882], [5.628, 7.365, 3.543], [8.596, 4.035, 0.468], [2.321, 8.833, 0.889], [4.848, 9.055, 8.728], [6.925, 1.342, 5.345], [8.537, 1.412, 0.391], [0.749, 9.959, 6.248], [0.234, 7.891, 4.429], [1.047, 2.794, 5.94], [4.536, 3.592, 8.604], [3.228, 0.223, 10.022], [5.793, 0.918, 7.74], [8.753, 9.504, 3.696], [3.08, 5.639, 7.867], [3.605, 6.97, 5.368], [6.925, 9.199, 6.753], [2.138, 1.965, 8.138], [7.423, 1.04, 2.536], [7.106, 7.899, 9.257], [7.138, 3.392, 3.36], [9.64, 0.831, 5.436], [0.184, 6.199, 2.006], [10.498, 5.324, 10.119], [5.786, 6.822, 7.151]], "Ti": [[9.436, 0.632, 9.624], [5.667, 10.428, 6.039], [9.548, 7.429, 3.121], [7.357, 2.159, 7.217]], "Zr": [[7.269, 2.776, 1.302], [6.128, 4.865, 7.77], [2.52, 3.732, 7.227], [0.959, 2.505, 3.057], [1.621, 1.595, 10.177], [8.482, 1.869, 4.102], [0.183, 1.371, 7.066], [6.765, 5.587, 3.724], [1.452, 6.256, 9.064], [9.344, 4.153, 8.892]]}}, "structure_relaxed_by_dft": {"cubic_cell_side_angstrom": 10.594, "positions_angstrom": {"Al": [[0.67, 8.99, 0.511], [1.801, 5.594, 1.779], [8.922, 7.857, 9.49], [0.33, 8.916, 7.703], [7.027, 8.665, 3.57], [4.495, 8.333, 4.609], [3.659, 9.06, 10.098], [10.365, 4.167, 5.729], [0.535, 6.718, 5.751], [3.477, 8.181, 2.04], [9.408, 5.508, 1.012], [3.483, 0.445, 3.847]], "Hf": [[4.406, 4.515, 10.584], [4.708, 1.586, 9.497], [8.691, 10.269, 1.646], [0.073, 10.056, 4.334], [5.199, 2.685, 4.557], [3.172, 5.32, 4.326], [7.821, 7.103, 6.574], [6.767, 9.805, 8.781], [3.96, 7.581, 7.465], [6.428, 7.078, 0.415]], "O": [[1.374, 5.231, 5.346], [5.863, 5.378, 1.367], [3.607, 3.676, 5.553], [7.347, 3.229, 8.682], [0.617, 4.603, 7.843], [0.186, 7.984, 9.707], [5.447, 5.848, 9.53], [5.591, 2.867, 0.299], [6.979, 5.362, 5.672], [2.914, 6.648, 2.675], [0.38, 10.463, 8.587], [4.231, 9.16, 6.189], [8.095, 5.625, 8.109], [8.5, 6.796, 0.245], [6.068, 3.244, 6.475], [8.618, 9.569, 10.151], [4.952, 4.596, 3.771], [3.174, 2.782, 10.497], [10.341, 2.249, 9.09], [8.373, 0.656, 8.071], [9.155, 3.045, 6.765], [1.713, 0.665, 3.794], [6.068, 0.365, 10.255], [4.236, 0.985, 5.389], [5.864, 9.69, 4.337], [9.607, 5.857, 5.898], [9.933, 3.41, 4.06], [4.723, 8.216, 0.769], [1.199, 7.453, 7.188], [2.755, 7.878, 9.117], [7.354, 8.601, 1.819], [0.208, 0.1, 0.423], [0.832, 2.586, 1.18], [9.267, 8.181, 7.697], [10.227, 8.76, 1.931], [4.223, 1.812, 3.038], [9.956, 0.96, 2.905], [8.492, 5.869, 2.609], [7.967, 7.401, 4.482], [2.565, 5.508, 0.186], [3.511, 9.278, 3.427], [2.083, 4.241, 2.886], [5.613, 7.361, 3.561], [8.578, 4.024, 0.454], [2.329, 8.83, 0.897], [4.851, 9.043, 8.726], [6.922, 1.337, 5.338], [8.538, 1.404, 0.389], [0.757, 9.944, 6.24], [0.209, 7.884, 4.427], [1.054, 2.789, 5.918], [4.53, 3.581, 8.573], [3.236, 0.23, 10.015], [5.788, 0.91, 7.729], [8.731, 9.493, 3.686], [3.081, 5.63, 7.875], [3.582, 6.97, 5.38], [6.925, 9.191, 6.739], [2.13, 1.954, 8.125], [7.407, 1.025, 2.535], [7.108, 7.882, 9.224], [7.113, 3.384, 3.344], [9.628, 0.823, 5.424], [0.179, 6.199, 1.999], [10.49, 5.312, 10.115], [5.779, 6.82, 7.13]], "Ti": [[9.436, 0.625, 9.602], [5.653, 10.423, 6.038], [9.508, 7.424, 3.111], [7.367, 2.152, 7.199]], "Zr": [[7.254, 2.747, 1.281], [6.129, 4.858, 7.745], [2.532, 3.721, 7.224], [0.955, 2.504, 3.073], [1.622, 1.593, 10.169], [8.468, 1.87, 4.091], [0.211, 1.343, 7.039], [6.751, 5.576, 3.72], [1.451, 6.244, 9.061], [9.337, 4.145, 8.884]]}}, "run_times": ["melt and quench on the learned potential PET-MAD-S 1.6 (with VASP's single points, to correct its pressure), 6 runs (97 to 102 atoms): 4,046 to 10,409 s each on 4 vCPUs (AMD EPYC, Intel Xeon).", "r²SCAN+rVV10 relaxation in VASP, 6 runs (97 to 102 atoms): 476 to 1,101 s each on 16 vCPUs (AMD EPYC).", "r²SCAN response to a field in VASP, 4 runs (97 to 102 atoms): 1,205 to 2,004 s each on 16 vCPUs (AMD EPYC, Intel Xeon).", "r²SCAN+rVV10 force constants in VASP, 4 runs (97 to 102 atoms): 676 to 791 s each on 16 vCPUs (AMD EPYC, Intel Xeon).", "r²SCAN+rVV10 elastic constants in VASP, 6 runs (97 to 102 atoms): 1,057 to 2,241 s each on 16 vCPUs (AMD EPYC, Intel Xeon).", "HSE06 levels in VASP, 4 runs (97 to 102 atoms): 208 to 320 s each on 16 vCPUs (AMD EPYC).", "r²SCAN optical spectrum in VASP, 4 runs (97 to 102 atoms): 683 to 1,201 s each on 16 vCPUs (AMD EPYC, Intel Xeon)."]}